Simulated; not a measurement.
{"formula": "Sr3BN3", "space_group": "P4/mmm", "property": "point defect", "of": {"defect": "Co on Sr's site", "site": ["Sr", "1a", 0, 0, 0]}, "method": {"name": "r²SCAN supercell at one k-point, searched from several starting structures in PBEsol, corrected for its size, and set against HSE06's band edges", "program": "VASP 6.6.1, with our DFT code for the band edges and the permittivity, and pydefect 0.10.1 for the correction", "known_error": "Twenty-nine levels of Ti to Cu, nearly all in tetrahedral semiconductors, were 0.2 eV from measured ones on average, but both in gaps of over 3.5 eV were 0.8 too high; formation energies were 0.5 eV off for Schottky and Frenkel pairs, nearly all in halides, and a like calculation of neutral oxygen vacancies was 0.8 eV off."}, "notes": ["N₂ is taken as no richer than at 1000 K and 1 bar, and all else is at 0 K."], "caution": "Some of these results are doubtful; see the notes after them.", "structure": {"cell": {"a": 3.825, "c": 8.395}, "sites": [["Sr", "1a", 0, 0, 0], ["Sr", "2h", 0.5, 0.5, 0.2858], ["B", "1b", 0, 0, 0.5], ["N", "1c", 0.5, 0.5, 0], ["N", "2g", 0, 0, 0.3392]], "relaxed_in": "r²SCAN", "starting_structure": "a calculated one from the Open Quantum Materials Database"}, "values": {"host_band_gap_eV": 1.33, "stable_charges": [3, 0, -1], "transition_levels": [{"charges": "+3/0", "above_valence_band_eV": 0.08, "below_conduction_band_eV": 1.25}, {"charges": "0/-1", "above_valence_band_eV": 1.13, "below_conduction_band_eV": 0.19}], "formation_energy_with_fermi_level_at_valence_band_top_eV": {"+3": 2.09, "+2": 2.62, "+1": 2.35, "0": 2.32, "-1": 3.46, "-2": 5.5}, "formation_energy_with_fermi_level_in_mid_gap_eV": 2.32, "growth_for_these_energies": {"favours_the_defect": "most", "chemical_potentials_from_elements_at_0_K_eV": {"Co": -0.15, "Sr": -0.63}, "in_equilibrium_with": ["N₂ gas at 1000 K and 1 bar", "solid Sr₃B₂N₄ from OQMD", "solid Sr₃Co₂N₃ from our own calculations"]}, "unpaired_electrons": {"+3": 2, "0": 3, "-1": 2}, "capture_of_a_carrier": {"charge_before": 3, "captures": "electron", "zero_phonon_line_eV": 0.79, "relaxation_energy_eV": 0.56, "mean_phonon_energy_meV": 40, "huang_rhys_factor": 14.0, "classical_barrier_to_nonradiative_capture_eV": 0.02, "emission_peak_if_radiative_eV": null, "emission_width_at_300_K_eV": null}}, "ground_state": {"method": "r²SCAN", "program": "our DFT code", "energy_above_hull_meV_per_atom": 0, "magnetic_order": "none"}, "notes_on_the_results": {"notes": ["Charges from +3 to −3 were calculated, in a supercell of 56 atoms whose images lie 10.8 Å apart. There, at one mean-value k-point, away from Γ, VASP relaxed 41 defect structures with PBEsol, and then, with r²SCAN, the best at each charge that the defect held. A relaxation stops, often at its first step in the second functional, once it is predicted to gain under 4 meV more in the first or 8 meV in the second, and that gain is counted. One that runs out of steps may have up to 50 meV left. The size correction (after Kumagai and Oba) uses a static permittivity of 17 to 21 by axis. Of two sites it is on the one that is lowest at a charge of +1, by 0.52 eV in PBEsol. Its other charges were started only there, and on another site its levels may differ.", "Aligned by the mean electrostatic potential, HSE06's valence-band top lies 0.42 eV below r²SCAN's, and its conduction-band bottom 0.02 eV above r²SCAN's, whose gap is 0.89 eV with the supercell's settings. Unless it is said below, a deep level stays put while those edges move, so its depth changes by that edge's shift.", "The level (+3/0) takes more than one electron at once (negative U), and there the charge +2 lies 0.45 eV higher and +1 lies 0.11 eV higher.", "At a charge of 0, with three unpaired electrons and 81% of the atoms' spin on one Co, it has 2 N at 1.81 Å, where Sr had 6 N at 2.70 to 2.85 Å (of which 4 N are now 3.26 to 3.78 Å away), and lies 1.0 Å off the site. At a charge of +3, with two unpaired electrons and 83% of the atoms' spin on one Co, it has 4 N at 1.94 to 2.06 Å, where Sr had 6 N at 2.70 to 2.85 Å (of which 2 N are now 3.25 Å away), and lies 0.6 Å off the site, and 2 N atoms have moved 1.5 Å towards the defect's site, and two N have formed a bond of 1.35 Å. At a charge of −1, with two unpaired electrons and 88% of the atoms' spin on one Co, it has 2 N at 1.84 Å, where Sr had 6 N at 2.70 to 2.85 Å (of which 4 N are now 3.37 to 4.07 Å away), and lies 1.3 Å off the site.", "At a charge of +3 the defect can capture an electron from the conduction-band bottom, which frees 0.79 eV. The atoms then move, by 4.6 amu^½ Å in mass-weighted distance, and give 0.56 eV to phonons, so the emission peaks at 0.24 eV. Of that relaxation, 0.35 eV is the correction for the cell's size, mostly for the ions' polarisation beyond it. The motion and its forces are only those within the cell. By the forces that set off that motion, the phonons' mean energy is 40 meV, and so the Huang–Rhys factor is 14. That makes the band 0.35 eV wide at half its height in the cold, and 0.44 eV at 300 K. The two states' parabolas cross 0.02 eV up, which is the classical barrier to capture without light. Any error in HSE06's gap passes into these energies. This capture is at the level (+3/+2), 0.53 eV above the valence-band top and 0.79 eV below the conduction-band bottom. That isn't among the levels above, since the state at a charge of +2 misses being stable by 0.45 eV where it comes nearest. In that state, with three unpaired electrons and 84% of the atoms' spin on one Co, it has 4 N at 1.87 to 2.56 Å, where Sr had 6 N at 2.70 to 2.85 Å (of which 2 N are now 3.17 to 3.36 Å away), and lies 0.7 Å off the site, and one N atom has moved 1.8 Å towards the defect's site, and two N have formed a bond of 1.39 Å. Stiff modes rule the phonons' mean energy, so the Huang–Rhys factor is a lower bound. This isn't the light of a transition within Co's own d or f shells, which wasn't calculated. By these energies so much of what the capture frees goes to phonons that it would hardly give light, so its peak and width are only for information. In our tests in GaN, this method's emission peaks were 0.15 to 0.9 eV too low.", "At a charge of +3 and +2 at least one starting structure didn't settle, or rearranged the whole cell, and is left out. Where Co has a partly filled d or f shell, its levels are less sure, since r²SCAN misplaces such a shell. That near the valence-band top, and at so high a charge, (+3/0) may not lie in the gap at all, given the error of the correction for the cell's size.", "With the Fermi level at the valence-band top, the formation energy is 7.61 eV at a charge of −3. By these runs that charge is never stable, and in a larger cell the defect may not keep it.", "At a charge of −2, where it isn't stable, the last carriers may be the band's own, which only so small a cell holds near the defect. The level (+3/0) lies inside r²SCAN's own valence band, and would leave the gap if it moved with that edge to HSE06's. Only the nearest neighbours are listed, so longer bonds may be left out.", "The remaining notes are on the crystal's structure and ground state.", "At its size, the gap in r²SCAN is typically 20 to 40% too narrow, by our tests, and can be under half the real one."]}, "run_times": {"this_property": ["Our DFT code, r²SCAN single point (7 atoms, 72 k-points): 6 s on 4 vCPUs (Intel Xeon).", "Our DFT code, HSE06 single point (7 atoms, 128 k-points): 18 s on 16 vCPUs (Intel Xeon).", "Our DFT code, r²SCAN single point with band energies (7 atoms, 144 k-points, bands at 4 k-points): 8 s on 4 vCPUs (Intel Xeon).", "Our DFT code, r²SCAN DFPT Γ-point phonons, permittivity and Born charges with their ground state (7 atoms, 192 k-points, 605-point k-mesh for the density and further k-points of its own for the field's response): 23 s on 16 vCPUs (AMD EPYC).", "pydefect, finite-size charge corrections, 44 runs: 2 to 3 s each on 4 vCPUs, summing to 1.7 min.", "Its runs, timed or not, include those on the perfect crystal, and any on an element, but not those behind its hull of competing phases."]}}